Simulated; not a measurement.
{"material": "amorphous Sb₅₄Te₄₆", "family": "infrared chalcogenide glasses", "design": {"base": "Sb", "second": "Te", "second_percent": 46, "third": null, "third_percent": 0, "fourth": null, "fourth_percent": 0}, "nominal_atomic_percent": {"Sb": 54.0, "Te": 46.0}, "method": "One cell of this glass, which learned potentials quenched from the melt and DFT then relaxed. One cell's values scatter about the glass's. The melts were cooled under a load, which was chosen to bring six trial glasses near their measured densities. So fast a quench leaves more disorder than a real glass has, and the composition may really crystallise or unmix. VASP then calculated the cells in r²SCAN+rVV10 at one k-point, without spin. A cell counts as relaxed if no force is over 0.15 eV/Å. A learned potential proposes how the ions follow a strain or a field, and directions in which it slides are pinned. That can leave one cell's modulus a fifth too high. The moduli are Voigt's averages, an upper bound. Neighbours are counted within 0.4 Å of the sum of their covalent radii but not across four-membered rings, and their means are over the atoms. The mean bond length averages each kind of bond's median. The formation energy is from the elements' crystals and molecules, whose runs had their own cutoff and k-meshes, with no correction. The electrons' responses are plain r²SCAN's. The spectrum is of independent electrons on a finer mesh, with the empty bands raised by HSE06's shift. Tauc's line is fitted where α is 100,000 to 400,000 per cm. The index is at 1550 nm, from that spectrum alone. The index leaves out the defects' absorption, below the Tauc gap or under 0.25 eV in r²SCAN. A nearly gapless cell's index can be a fifth from the others'.", "check_against_measurements": {"summary": "Against measurements on chalcogenide films and glasses, this method's mean error, and its root-mean-square error in a change, were: density 3% low and 4% (32 cases, and 1 with no value); Young's modulus 14% low and 20% (32 cases); index 7% high and 11% (18 cases); dielectric constant κ 4% high and 24% (8 cases, and 2 with no value); Tauc gap 22% low and 29% (27 cases). Over amorphous materials of all sorts, they were 1% high and 2% for 50 bond lengths, and 1% high and 13% for 53 coordination numbers. Between like materials the Tauc gap did no better than predicting no change. There were too few cases to judge dielectric constant κ. No formation energy or thermal conductivity was compared.", "properties": {"density": {"bar": "met", "least_change_taken_as_resolved": "10%"}, "Young's modulus": {"bar": "missed, with an error in a change of 20%, against a bar of 13% and 44% for predicting no change", "least_change_taken_as_resolved": "22%"}, "refractive index": {"bar": "missed, with an error in a change of 11%, against a bar of 3.5% and 22% for predicting no change", "least_change_taken_as_resolved": "13%"}, "mean bond length": {"bar": "missed, with an error in a change of 2.7% among films, against a bar of 2% and 22% for predicting no change", "least_change_taken_as_resolved": "4%"}, "mean coordination number": {"bar": "missed, with an error in a change of 13% (15% among films), against a bar of 10% and 69% for predicting no change", "least_change_taken_as_resolved": "17%"}}, "failed": {"Tauc gap, between like materials": "an error in a change of 29%, against a bar of 9% and 24% for predicting no change"}}, "atoms_in_the_cell": {"Sb": 54, "Te": 46}, "density_g_per_cm3": 5.976, "youngs_modulus_gpa": 26.51, "mean_coordination": 2.72, "mean_bond_length_angstrom": 2.904, "formation_energy_ev_per_atom": 0.028, "refractive_index": 5.698, "tauc_gap_ev": 0.491, "bulk_modulus_gpa": 18.877, "shear_modulus_gpa": 10.471, "hse06_gap_between_levels_at_gamma_ev": 0.789, "failures": ["It gave no response to a field. The electrons didn't reach self-consistency."], "structure_from_the_learned_potential": {"cubic_cell_side_angstrom": 14.861, "positions_angstrom": {"Sb": [[8.847, 14.589, 10.251], [10.064, 0.027, 1.618], [14.084, 9.822, 14.753], [6.995, 1.992, 6.945], [5.736, 7.482, 0.403], [5.92, 14.378, 1.869], [14.149, 6.854, 3.997], [11.998, 13.552, 7.454], [9.777, 4.899, 8.391], [13.2, 3.622, 6.27], [8.4, 6.367, 0.109], [3.418, 5.328, 2.869], [11.153, 8.737, 1.41], [3.245, 10.21, 0.451], [3.828, 13.326, 3.508], [6.355, 3.331, 3.297], [1.962, 14.135, 1.413], [2.551, 1.392, 5.191], [9.924, 11.969, 8.722], [3.138, 7.284, 8.924], [3.936, 11.327, 11.254], [1.668, 13.35, 8.081], [8.104, 0.422, 14.318], [4.074, 14.079, 6.545], [10.006, 0.82, 7.838], [14.553, 1.633, 13.018], [14.716, 8.58, 10.705], [7.061, 10.78, 14.753], [3.258, 2.802, 8.727], [14.622, 5.855, 14.108], [11.245, 13.964, 11.897], [12.954, 7.137, 8.838], [1.539, 10.036, 12.99], [6.575, 8.666, 6.401], [10.21, 4.775, 3.544], [5.247, 5.287, 9.094], [13.046, 4.095, 12.431], [0.646, 12.721, 12.131], [10.798, 12.093, 1.119], [12.239, 1.219, 0.199], [2.936, 13.984, 10.821], [2.149, 9.672, 4.452], [5.566, 11.158, 7.443], [14.283, 11.417, 9.807], [3.513, 0.864, 13.083], [7.415, 7.113, 8.635], [9.479, 10.678, 5.07], [10.744, 13.3, 4.884], [13.513, 10.521, 6.718], [14.506, 4.817, 9.674], [12.85, 12.325, 3.177], [13.717, 2.771, 2.234], [5.048, 5.03, 11.968], [7.362, 8.501, 11.175]], "Te": [[4.737, 10.652, 3.66], [7.833, 5.555, 12.169], [12.771, 8.164, 12.713], [8.142, 3.475, 1.122], [11.562, 2.082, 4.57], [14.785, 0.287, 3.246], [1.447, 6.094, 11.567], [4.483, 3.38, 6.07], [1.052, 11.206, 2.026], [0.615, 12.292, 5.588], [1.649, 5.138, 7.669], [9.086, 7.554, 2.97], [4.455, 12.638, 14.427], [12.414, 9.63, 4.11], [10.214, 9.393, 7.522], [0.499, 4.249, 4.37], [12.626, 5.956, 1.625], [11.702, 6.085, 5.684], [11.6, 11.173, 10.908], [13.097, 12.446, 14.25], [2.543, 10.573, 8.859], [1.783, 7.603, 2.343], [7.965, 4.539, 5.401], [4.716, 8.127, 12.018], [1.991, 2.784, 11.591], [6.647, 11.348, 10.058], [1.044, 3.424, 0.431], [9.629, 1.753, 12.164], [5.839, 2.07, 12.189], [7.698, 12.661, 6.286], [9.379, 9.078, 13.96], [11.027, 3.686, 14.381], [11.646, 2.751, 9.056], [3.845, 1.591, 1.744], [13.534, 0.2, 10.596], [7.676, 3.279, 9.431], [7.366, 0.784, 4.022], [5.253, 0.378, 8.891], [5.769, 6.888, 3.191], [0.841, 1.483, 7.533], [10.748, 6.361, 10.645], [7.786, 11.801, 2.386], [8.396, 12.684, 13.077], [3.954, 7.597, 6.128], [3.986, 5.26, 0.086], [0.254, 8.193, 6.823]]}}, "structure_relaxed_by_dft": {"cubic_cell_side_angstrom": 15.122, "positions_angstrom": {"Sb": [[9.096, 14.838, 10.438], [10.209, 0.02, 1.597], [14.264, 10.012, 14.946], [7.088, 1.995, 7.302], [5.977, 7.519, 0.614], [6.077, 14.677, 1.941], [14.382, 7.04, 4.108], [12.079, 13.776, 7.55], [9.981, 4.969, 8.532], [13.553, 3.75, 6.417], [8.639, 6.413, 0.174], [3.58, 5.565, 3.04], [11.443, 8.758, 1.403], [3.208, 10.33, 0.35], [3.938, 13.592, 3.531], [6.565, 3.31, 3.438], [2.172, 14.556, 1.403], [2.687, 1.441, 5.266], [10.043, 12.186, 8.95], [3.186, 7.502, 9.168], [3.852, 11.468, 11.344], [1.625, 13.554, 8.08], [8.22, 0.422, 14.538], [4.098, 14.341, 6.665], [10.21, 0.859, 8.04], [14.854, 1.828, 13.282], [14.997, 8.763, 10.774], [7.164, 11.108, 15.002], [3.257, 3.014, 8.783], [14.857, 5.973, 14.256], [11.461, 14.29, 12.128], [13.196, 7.18, 8.989], [1.433, 10.215, 13.179], [6.637, 8.818, 6.646], [10.493, 4.687, 3.634], [5.249, 5.479, 9.328], [13.224, 4.155, 12.595], [0.444, 12.98, 12.207], [10.906, 12.373, 1.084], [12.486, 1.099, 0.232], [2.853, 14.1, 10.93], [2.187, 9.981, 4.37], [5.608, 11.327, 7.626], [14.319, 11.53, 9.954], [3.54, 0.727, 13.17], [7.502, 7.205, 8.838], [9.467, 10.857, 5.284], [10.696, 13.501, 5.054], [13.734, 10.692, 6.709], [14.883, 4.964, 9.864], [12.809, 12.636, 3.266], [13.986, 2.654, 2.273], [5.081, 5.227, 12.221], [7.519, 8.476, 11.495]], "Te": [[4.808, 10.896, 3.626], [7.922, 5.654, 12.439], [13.08, 8.374, 12.818], [8.389, 3.469, 1.313], [12.015, 2.034, 4.799], [0.188, 0.332, 3.308], [1.584, 6.175, 11.768], [4.666, 3.44, 6.252], [1.154, 11.424, 1.987], [0.56, 12.483, 5.563], [1.706, 5.436, 7.789], [9.405, 7.493, 2.992], [4.648, 12.625, 14.553], [12.549, 9.949, 4.132], [10.395, 9.614, 7.671], [0.479, 4.502, 4.457], [12.899, 6.273, 1.475], [11.907, 6.151, 5.746], [11.702, 11.407, 11.166], [13.323, 12.665, 14.553], [2.42, 10.875, 8.881], [1.809, 7.717, 2.422], [8.282, 4.494, 5.453], [4.838, 8.191, 12.303], [2.019, 2.678, 11.782], [6.584, 11.456, 10.283], [0.993, 3.544, 0.439], [9.759, 1.773, 12.423], [5.858, 1.945, 12.302], [7.71, 12.852, 6.484], [9.713, 8.997, 14.229], [11.267, 3.572, 14.655], [11.882, 2.845, 9.172], [4.031, 1.639, 1.614], [13.814, 0.182, 10.863], [7.845, 3.399, 9.66], [7.429, 0.717, 4.182], [5.18, 0.509, 9.034], [5.996, 7.001, 3.401], [0.924, 1.658, 7.496], [10.89, 6.509, 10.73], [7.9, 12.088, 2.393], [8.534, 12.945, 13.31], [4.007, 7.854, 6.367], [4.341, 5.224, 0.321], [0.187, 8.343, 6.787]]}}, "run_times": ["melt and quench on a learned NEP in LAMMPS, and an anneal on PET-MAD-S 1.6, 6 runs (100 atoms): 1,356 to 1,401 s each on 4 vCPUs (AMD EPYC).", "r²SCAN+rVV10 relaxation in VASP, 6 runs (100 atoms): 674 to 987 s each on 16 vCPUs (AMD EPYC).", "a step, with no result, 4 runs: 146 to 13,767 s each on 16 vCPUs (AMD EPYC).", "r²SCAN+rVV10 elastic constants in VASP, 5 runs (100 atoms): 805 to 1,894 s each on 16 vCPUs (AMD EPYC, Intel Xeon).", "HSE06 levels in VASP, 4 runs (100 atoms): 196 to 232 s each on 16 vCPUs (AMD EPYC, Intel Xeon).", "r²SCAN optical spectrum in VASP, 4 runs (100 atoms): 551 to 899 s each on 16 vCPUs (AMD EPYC, Intel Xeon).", "r²SCAN+rVV10 elastic constants in VASP, with no result: 1,271 s on 16 vCPUs (AMD EPYC)."]}